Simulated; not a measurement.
{"formula": "Sb2SeS2", "space_group": "R-3m", "property": "point defect", "of": {"defect": "Se vacancy"}, "method": {"name": "DD-RSH-CAM supercell at one k-point, with the atoms held where r²SCAN+rVV10 left them after a search in PBEsol, and corrected for its size", "program": "Our DFT code for the hybrid's energies, with VASP 6.6.1 for the search and the defect's orbitals, our DFT code for the band gap and the permittivities, our DFT code for the step to the valence-band top, and pydefect 0.10.1 for the correction", "known_error": "Seven anion vacancies' levels were 0.2 eV from measured ones on average. Any check of this hybrid's levels against measurement, here or in the notes, used r²SCAN's step from the supercell's highest filled level to the valence-band top. None was repeated with the hybrid's own step, which is used here. That step is calculated in our DFT code. Those checks against measurement, and any on this hybrid's levels in the notes, took its energies from VASP, and weren't repeated with our DFT code's, which are used here."}, "notes": ["Charges from +2 to 0 were calculated, in a supercell of 50 atoms whose images lie 10.4 Å apart. There, at one mean-value k-point, away from Γ, VASP relaxed seven defect structures with PBEsol, and then, with r²SCAN+rVV10, the best at each charge that the defect held. A relaxation stops, often at its first step in the second functional, once it is predicted to gain under 4 meV more in the first or 8 meV in the second, and that gain is counted. One that runs out of steps may have up to 50 meV left. The size correction (after Kumagai and Oba) uses a static permittivity of 13 to over 200 by axis.", "The remaining notes are on the crystal's structure and ground state.", "Without spin–orbit coupling, a narrow gap in r²SCAN+rVV10 of a compound of Sb, Te, Hg or Tl can be too wide as well as too narrow.", "With spin–orbit coupling a gap in r²SCAN+rVV10 is usually too narrow, so it needn't be nearer the real one than the gap without."], "caution": "Some of these results are doubtful; see the notes after them.", "values": {"host_band_gap_eV": 0.77, "stable_charges": [2, 0], "further_charges_may_be_stable": true, "transition_levels": [{"charges": "+2/0", "above_valence_band_eV": 0.71, "below_conduction_band_eV": 0.05}]}, "structure": {"cell": {"a": 3.938, "c": 28.288}, "sites": [["Sb", "6c", 0, 0, 0.4013], ["Se", "3a", 0, 0, 0], ["S", "6c", 0, 0, 0.2158]], "relaxed_in": "r²SCAN+rVV10", "starting_structure": "a calculated one from the Open Quantum Materials Database"}, "ground_state": {"method": "r²SCAN+rVV10", "program": "our DFT code", "energy_above_hull_meV_per_atom": 76, "magnetic_order": "none"}, "notes_on_the_results": {"notes": ["VASP then ran DD-RSH-CAM on two of the defect's structures and on the perfect cell, with the atoms held. Those are the states that were stable in r²SCAN or might become so, and the hybrid hasn't tested any other charge. The valence-band top is the perfect cell's highest level, moved by DD-RSH-CAM's own step from its k-point to the true top, and the gap of 0.8 eV is DD-RSH-CAM's by our DFT code. These values leave out spin–orbit coupling, which narrows the ground state's gap by 0.11 eV. The step from the perfect cell's highest filled level to the valence-band top is 0.17 eV, by two DD-RSH-CAM runs in our DFT code on r²SCAN+rVV10's structures: the perfect supercell at its one k-point, and the crystal's own cell on a k-mesh. Having only one k-point shifts that level, usually downwards through the exact exchange, and counting the step from it cancels that error. DD-RSH-CAM's share of exact exchange falls from 100% at short range to 6% at long range, which is the inverse of the crystal's electronic permittivity, and is half way between at 0.4 Å. Our DFT code then ran each of VASP's DD-RSH-CAM supercells again, with its own PAW files, starting from VASP's spins, and sought no other spin. The hybrid's energies and forces, the potentials for its size corrections and the perfect cell's levels are all our DFT code's. VASP's runs give only the shapes and heights of the defect's orbitals, which decide whether a state counts, and the atoms' shares of the spin.", "As the Fermi level rises through the gap, the defect's charge goes from +2 to 0. (+2/0) lies 0.71 eV above the valence-band top and 0.05 eV below the conduction-band bottom. It takes more than one electron at once, but there the charge +1 lies 0.05 eV higher by a hydrogen-like estimate, so near that a negative U isn't shown. No negative state was found to be stable in the gap.", "Counting from the valence-band top, the study from r²SCAN+rVV10's energies, in HSE06's gap of 0.9 eV, has (+2/0) at 0.74 eV. That puts (+2/0) 0.14 eV below HSE06's conduction-band bottom.", "At a charge of +2, its 6 nearest Sb (at first 2.98 Å away) move by up to 0.3 Å inwards. At a charge of 0, its 6 nearest Sb (at first 2.98 Å away) move by up to 0.3 Å inwards.", "No run was made at a negative charge, since the search stops where PBEsol shows no level of the defect's own for more electrons, so such a state isn't ruled out."]}, "run_times": {"this_property": ["Our DFT code, r²SCAN DFPT permittivity and Born charges with their ground state (5 atoms, 392 k-points, further k-points of its own for the field's response): 21 s on 16 vCPUs (AMD EPYC).", "Our DFT code, RPA@r²SCAN dielectric matrix at one q-point with its ground state (5 atoms, 4 k-points, 1,137 empty bands, 150 eV screening cutoff): 11 s on 16 vCPUs (Intel Xeon).", "Our DFT code, DD-RSH-CAM single point (5 atoms, 121 k-points): 27 s on 16 vCPUs (Intel Xeon).", "Our DFT code, DD-RSH-CAM's screened stand-in single point with band energies (5 atoms, 121 k-points, bands at 5 k-points): 56 s on 16 vCPUs (Intel Xeon).", "Our DFT code, r²SCAN single point, 2 runs (5 atoms): 3 s (100 k-points) and 5 s (392 k-points) on 4 vCPUs (AMD EPYC).", "Our DFT code, r²SCAN single point with band energies, 4 runs (5 atoms): from 7 s (242 k-points, bands at 33 k-points) to 11 s (242 k-points, bands at 104 k-points) on 4 vCPUs, summing to 32 s.", "Our DFT code, HSE06 single point with band energies (5 atoms, 121 k-points, bands at 5 k-points): 53 s on 16 vCPUs (Intel Xeon).", "Our DFT code, r²SCAN DFPT Γ-point phonons, permittivity and Born charges with their ground state (5 atoms, 392 k-points, further k-points of its own for the field's response): 44 s on 16 vCPUs (Intel Xeon).", "Our DFT code, r²SCAN DFPT Γ-point phonons with their ground state (5 atoms, 1,350 k-points): 30 s on 16 vCPUs (Intel Xeon).", "pydefect, finite-size charge corrections, 7 runs: 3 to 6 s each on 4 vCPUs, summing to 25 s.", "Our DFT code, DD-RSH-CAM single point of the perfect supercell for the step to the valence-band top (50 atoms, 1 k-point): 26 s on 16 vCPUs (Intel Xeon).", "Our DFT code, DD-RSH-CAM single point with band edges for the step to the valence-band top (5 atoms, 192 k-points): 17 s on 16 vCPUs (Intel Xeon).", "Our DFT code, DD-RSH-CAM single point of a supercell, 3 runs (1 k-point): from 85 s to 1.8 min (both of those: 49 atoms) on 4 vCPUs (Intel Xeon), summing to 4.9 min.", "Its runs, timed or not, include those on the perfect crystal, and the semilocal search for the defect's structures."]}}